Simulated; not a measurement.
{"formula": "Sc2PdAl8", "space_group": "P4/mmm", "property": "relaxed structure and formation energy", "method": {"name": "r²SCAN", "program": "dft", "known_error": "On alloys and other crystals with few anions or none in our tests, it missed measured formation enthalpies by 0.05 eV per atom and volumes by 1.5% on average. Its competing phases and elements may have used one too. Put on one zero, their energies agreed within 0.13 meV per atom in nine of ten, but about one magnetic run in fifty ended in another state."}, "notes": ["A learned potential took the relaxation's first steps, and DFT finished it. No distortion of lower symmetry was looked for, except any that an order of spins or orbitals brings, so the crystal may be unstable against one.", "The hull is built from a list of measured and predicted phases of these elements, in the same method. Most of those were relaxed by a learned potential and then loosely by DFT, which in a few left the potential's cell as it was.", "In our tests the cohesive energies of 22 transition metals missed by 0.4 eV per atom on average, and a compound carries its elements' errors in proportion.", "The states at the Fermi level are averaged over about 0.1 eV.", "A label such as Al1 counts that element's sites, in the structure's order.", "The formation energy is relative to hcp Sc (ferromagnetic in r²SCAN, unlike the real metal; the moments lower it by about 40 meV per atom), fcc Pd (ferromagnetic in r²SCAN, unlike the real metal; the moments lower it by about 10 meV per atom) and fcc Al.", "Our list of phases has no other structure of this formula, so none was compared."], "structure": {"cell": {"a": 4.173, "c": 10.821}, "sites": [["Sc", "2g", 0, 0, 0.3147], ["Pd", "1a", 0, 0, 0], ["Al", "2e", 0, 0.5, 0.5], ["Al", "2h", 0.5, 0.5, 0.3093], ["Al", "4i", 0, 0.5, 0.1311]], "relaxed_in": "r²SCAN", "before_relaxation": {"source": "a calculated one from the Alexandria database", "space_group": "P4/mmm", "cell": {"a": 4.185, "c": 10.898}, "sites": [["Sc", "2g", 0, 0, 0.3147], ["Pd", "1a", 0, 0, 0], ["Al", "2e", 0, 0.5, 0.5], ["Al", "2h", 0.5, 0.5, 0.3099], ["Al", "4i", 0, 0.5, 0.132]]}}, "values": {"formation_energy_eV_per_atom": -0.527, "energy_above_hull_meV_per_atom": 11, "cohesive_energy_eV_per_atom": 4.24, "band_gap_eV": 0.0, "states_at_fermi_level_per_eV_per_atom": 0.29, "unenhanced_sommerfeld_coefficient_mJ_per_K2_per_mol_of_atoms": 0.68, "density_g_per_cm3": 3.63, "volume_Å3_per_atom": 17.13, "magnetic_order": "none", "dimensions_of_bonding": 3, "is_polar": false, "nearest_neighbours_Å": {"Pd–Al": 2.52, "Al–Al": 2.84, "Sc–Al": 2.88}, "neighbours": {"Sc": "12 Al (4 at 2.88, 4 at 2.89 and 4 at 2.95 Å) [cuboctahedron]", "Pd": "8 Al at 2.52 Å [cube]", "Al1": "4 Sc at 2.89 Å and 8 Al (4 at 2.93 and 4 at 2.95 Å) [cuboctahedron]", "Al2": "8 Al (4 at 2.84 and 4 at 2.93 Å) and 4 Sc at 2.95 Å [cuboctahedron]", "Al3": "2 Pd at 2.52 Å (112° apart), 7 Al (3 at 2.84 and 4 at 2.95 Å) and 2 Sc at 2.88 Å"}, "shortest_distances_of_other_pairs_Å": {"Sc–Pd": 3.41}, "lowest_mixture_of_other_formulas": [{"formula": "ScAl3", "space_group": "Pm-3m", "share_of_atoms": 0.566, "formation_energy_eV_per_atom": -0.481, "structure_is_from": "the Materials Project"}, {"formula": "Sc4Pd9Al24", "space_group": "P-1", "share_of_atoms": 0.374, "formation_energy_eV_per_atom": -0.713, "structure_is_by_analogy": true}, {"formula": "Al", "share_of_atoms": 0.061}], "energy_above_that_mixture_meV_per_atom": 11}, "notes_on_the_results": {"notes": ["The relaxed crystal is itself among the listed phases, one from Alexandria.", "No lower state came from starting with parallel or opposed spins."]}, "run_times": {"relaxation_and_ground_state": ["The learned potential PET-MAD, first guess at the structure, which DFT may not use (11 atoms): 8 s on 4 vCPUs (AMD EPYC).", "r²SCAN single point, 8 runs (11 atoms): from 9 s (216 k-points, light settings) to 18 s (196 k-points, spin-polarised, light settings) on 4 vCPUs (AMD EPYC), summing to 95 s.", "r²SCAN single point, 4 runs (22 atoms, spin-polarised, light settings): from 8 s (100 k-points) to 13 s (98 k-points) on 16 vCPUs (AMD EPYC), summing to 41 s.", "r²SCAN relaxation, 2 runs (11 atoms): 8 s (196 k-points, 5 steps) and 12 s (432 k-points, 4 steps) on 16 vCPUs (AMD EPYC).", "r²SCAN single point with band energies (11 atoms, 256 k-points, bands at 115 k-points): 10 s on 16 vCPUs (AMD EPYC).", "Together these used 26 vCPU-minutes."]}}